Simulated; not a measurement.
{"formula": "CaMn4Si5O15", "space_group": "P-1", "property": "refractive index and optical absorption", "method": {"name": "r²SCAN+U by independent particles, moved to HSE06's gap, without excitons, local fields, phonons or spin–orbit coupling", "program": "dft", "known_error": "We have no test on magnets, and in our tests on 54 other crystals with direct gaps over 1.2 eV, it missed the refractive index measured below the gap by 3% on average."}, "notes": ["In a magnet one shift for all transitions is crude, and those within an ion's own shell, which colour many such crystals, are missing.", "The onsets share the error of HSE06's gap. We have no test on such salts of divalent manganese, and in our tests on ten ionic halides without moments, to which it gave 4 to 6 eV, HSE06 was 1.1 to 2.6 eV narrower than the measured band gap.", "The remaining notes are on the crystal's structure and ground state.", "In our tests on oxides of divalent Mn or Ni, the gap in r²SCAN with a U was mostly too narrow, by up to 1.8 eV.", "r²SCAN+U can choose the wrong magnetic order, or give one to a crystal that really has none."], "values": {"refractive_index_at_long_wavelengths": 1.7, "electronic_permittivity": 2.89, "refractive_index_at_589_nm": 1.72, "refractive_index_at_589_nm_by_polarisation": {"at 32° from a": 1.71, "at 24° from c": 1.72, "at 52° from b": 1.72}, "birefringence_at_long_wavelengths": 0.01, "birefringence_at_589_nm": 0.011, "abbe_number": 58, "onset_of_direct_absorption_at_1_per_μm_eV": 5.42, "onset_above_band_gap_eV": 1.07, "onset_of_direct_absorption_at_10_per_μm_eV": 6.96, "direct_absorption_at_589_nm_per_μm": 0, "efficiency_of_an_ideal_solar_cell_0.5_μm_thick_by_direct_absorption_percent": 0.0}, "measured": ["Measured: refractive index 1.731 (rhodonite, at 589 nm, middle principal value).", "Measured: refractive index 1.729 (rhodonite, at 589 nm, least principal value).", "Measured: size of the birefringence 0.013 (rhodonite, single crystal)."], "structure": {"cell": {"a": 6.721, "b": 7.724, "c": 11.846, "alpha": 105.5, "beta": 92.39, "gamma": 93.79}, "sites": [["Ca", "2i", 0.1348, 0.0464, 0.192], ["Mn", "2i", 0.299, 0.3051, 0.4781], ["Mn", "2i", 0.3126, 0.4924, 0.7708], ["Mn", "2i", 0.3752, 0.683, 0.0552], ["Mn", "2i", 0.4671, 0.8828, 0.3517], ["Si", "2i", 0.0026, 0.7794, 0.3748], ["Si", "2i", 0.1377, 0.2705, 0.9704], ["Si", "2i", 0.2087, 0.4616, 0.2389], ["Si", "2i", 0.2533, 0.7466, 0.5896], ["Si", "2i", 0.3446, 0.9268, 0.8459], ["O", "2i", 0.0165, 0.5795, 0.2794], ["O", "2i", 0.0532, 0.7431, 0.5045], ["O", "2i", 0.0816, 0.7422, 0.0879], ["O", "2i", 0.1316, 0.3177, 0.1131], ["O", "2i", 0.1577, 0.9298, 0.352], ["O", "2i", 0.1985, 0.0563, 0.9354], ["O", "2i", 0.1994, 0.8638, 0.7222], ["O", "2i", 0.2354, 0.2017, 0.6313], ["O", "2i", 0.2467, 0.3269, 0.317], ["O", "2i", 0.3071, 0.5525, 0.6003], ["O", "2i", 0.3093, 0.4007, 0.9359], ["O", "2i", 0.3861, 0.7524, 0.8893], ["O", "2i", 0.3949, 0.6005, 0.2314], ["O", "2i", 0.4409, 0.8436, 0.5407], ["O", "2i", 0.4622, 0.9545, 0.1769]], "relaxed_in": "r²SCAN+U (U = 1.7 eV on Mn)", "starting_structure": "a measured one from the Crystallography Open Database"}, "ground_state": {"method": "r²SCAN+U", "program": "dft", "energy_above_hull_meV_per_atom": 0, "magnetic_order": "ferrimagnetic"}, "notes_on_the_results": {"notes": ["Every transition is moved up by 0.99 eV, which makes the least direct gap 4.48 eV, as in HSE06. The band gap in HSE06 is 4.35 eV, and without a phonon or the flip of a spin nothing is absorbed between the two.", "The transition across r²SCAN+U's least direct gap, at Γ, is forbidden or nearly so: its Kane energy 2|p|²/m is under 0.01 eV. The first transition at that point whose mean Kane energy is 1 eV or more lies 2.03 eV higher.", "Direct absorption that is under 1 per μm, but can still matter in a thick piece, begins at the least direct gap of 4.48 eV.", "Some polarisation reaches 1 per μm at 5.34 eV, and at 5.54 eV all of them do, a spread of 0.20 eV. The first polarisation lies at 29° from a and the last at 41° from b, 74° apart."]}, "run_times": {"this_property": ["HSE06 single point with band energies (50 atoms, 12 k-points, bands at 6 k-points, spin-polarised): 2.9 min on 32 vCPUs (Intel Xeon).", "r²SCAN+U single point with independent-particle optics, 2 runs (50 atoms, 90 k-points, spin-polarised): 8.7 min (1 k-point for the optics, 124 empty bands) and 83 min (184 empty bands) on 16 vCPUs (AMD EPYC).", "Together these used 26 vCPU-hours."]}}